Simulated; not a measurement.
{"series": "Guests put into the same voids of amorphous Mo₂C, in which only the guest changes", "guest": "Zn", "host": "amorphous Mo₂C", "what": "One extra Zn atom, put in turn into each cell's roomiest void and the roomiest that lies 4.5 Å or more from that, and the lowest way that was found out of the place in which it comes to rest. That can be the site of a host atom, which it has pushed away. These are single hops, often uphill or with neighbours moving too, and not a path across the film.", "method": "Plane-wave PAW DFT in our DFT code, in neutral cells at the host's own lattice, with a Gaussian smearing of 0.1 eV and no vibrational terms. r²SCAN relaxed the atoms to about 0.025 eV/Å, and ran climbing-image elastic bands to 0.06, at the one k-point (¼, ¼, ¼) and without the program's default test that a top has only one unstable direction. Its energies are single points with a search for lower electronic states, on a shifted 2×2×2 mesh, with a smooth cutoff centred on 510 eV, and are extrapolated to no smearing. PBEsol and RPBE have the same structures, scaled to the host's volume in that functional, with no relaxation or search of their own, so a very low barrier can come out negative. They start from r²SCAN's state, or for a foreign guest from V to Ni afresh, with a moment on it.", "search": "The learned potential PET-MAD-S 1.6 let the guest fall, up to six times, to any lower state that it found within 2 Å or behind a barrier under 0.3 eV. It then pulled it in up to 16 directions until it rested in a well 2 Å or more away, and relaxed up to six of those paths. r²SCAN ran up to four of the lowest. From r²SCAN's start, another learned potential then made bands to up to 32 points around the guest, and r²SCAN ran up to three of the lowest. Where r²SCAN met a lower start, both searches proposed again from there, for up to six rounds in all. r²SCAN's lowest band from the last start that moves the guest 1.8 Å or more is given, with any that ends in a well preferred.", "definitions": "The solution energy is the cell's with the guest, less the host's and that of an atom of the guest's element. Where the host relaxed to a lower state once the guest was taken out, that state is the reference (host_settled_by_eV). The barrier is the path's top over its start, and the top over the element is the sum of those two. Any settling of the glass along the path counts in its top and end. An element's reference is its crystal, relaxed in each functional: hexagonal close-packed Zn. A rate is (kT/h) exp(−barrier/kT), with that prefactor assumed, for a guest that is already at the start. It ignores the hop back, and so is no rate of diffusion. Neighbours lie within 0.45 Å of the sum of the two covalent radii. Charges and volumes are Bader's, and are null where the program warned of unstable basins at or beside the guest, and for Be, whose charges proved erratic. Moments are Hirshfeld's, and in a host that is otherwise no magnet a small one on the cell alone may be an artefact. atoms_near lists those within 3.6 Å of the guest, by their x, y and z from it in Å. band is at the one k-point, and gives each image's distance of the guest from its start in Å, and its energy in eV. Of the other bands, an unfinished one was usually stopped as too high, so its top is no saddle, and one to no well ends under 0.05 eV below its top. band's_warnings are the program's own codes. estimated_change_at_a_relaxed_volume_eV comes from the pressures and the bulk modulus, and isn't included in any value.", "lab_check": "This missed its check. It rests on three loose measurements of Cu's activation energy, with a mark of 25% on average. The last probably includes the energy of solution, and our mean top over the element is 58% under it. We found no value that we could use for amorphous Ta–N, Ta–Si–N, Ti–Si–N, W–N or a carbide. In 32 scored cases in metallic glasses the same barrier was on average 53% off, and too low in all. So these single hops' barriers and rates shouldn't be taken for those of long-range diffusion. No solution energy was checked.", "known_errors": "Sites differ, so in nitrides and carbides a case's mean solution energy has a standard error of about 0.24 eV (34% of its typical size), and its mean barrier one of 0.23 eV (18%). In other hosts those are 0.16 eV (26%) and 0.18 eV (16%). A missed path leaves a barrier too high, and a missed site leaves a solution energy too high and usually its barrier too low. A settling of the glass that no run exposed counts as binding, and leaves a solution energy too low. The later rounds of the search lowered the first round's top by over 0.1 eV in 161 of 791 voids. In 5% of hops the motion across the top is chiefly the host's, so the barrier of the guest's own step may differ. In 15 cases, a search twice as hard from another seed moved 90 solution energies by a mean of 0.24 eV (31% of their mean size): 22 down and 14 up by over 0.1 eV, and at worst by 2.0. It moved 88 barriers by a mean of 0.29 eV (22% of their mean size): 22 down and 24 up by over 0.1 eV, and at worst by 2.5. It moved those 15 cases' mean barriers by a mean of 0.16 eV (12% of their mean size). Going from the one k-point to the mesh moved 1309 barriers of voids and vacancies by a mean of 0.05 eV (5% of their mean size), and a 3×3×3 mesh then moved 16 voids' barriers by a mean of 0.02 eV (1% of their mean size). VASP's r²SCAN, on the same structures, differed from 23 barriers by a mean of 0.005 eV (0.5% of their mean size). The test of a top's order left 13 voids' barriers unchanged, 12 of them in metallic glasses. Three more, in trial cells of nitrides, gave no comparison, as the repeat found a lower start. No larger cell was tried.", "the_host": {"cells": "3 periodic cells with no surface, chosen from four or five for a low energy and no strong Bragg peak, though so small a cell can be partly ordered or demixed. Learned potentials quenched them from the melt (NEP89, under 1 GPa, at about 40 and 200 K/ps). The learned PET-MAD-S 1.6 annealed each briefly and kept whichever of 470 or more local disturbances, swaps of unlike atoms among them, lowered it, and r²SCAN relaxed it to about zero stress. Such a glass can still settle further, and a deposited film can be more porous, less pure or crystalline.", "atoms_in_a_cell": {"C": 36, "Mo": 72}, "in_r²SCAN_without_spin": {"density_g_cm3": 9.02, "one_cell's_rough_bulk_modulus_GPa": 280, "states_at_the_Fermi_level_per_eV_and_atom": 0.53, "mean_Bader_charges_e": {"C": -1.48, "Mo": 0.74}}}, "over_the_voids": {"solution_energy_eV": {"count": 6, "mean": {"PBEsol": 1.53, "RPBE": 1.73}, "r²SCAN's_standard_error": 0.35, "methods'_agreement_beyond_0.05_eV": {"on_each_member's_sign": {"agree": 6, "disagree": 0}, "on_each_pair's_order": {"agree": 14, "disagree": 0, "too_close_to_tell": 1}}}, "barrier_eV": {"count": 6, "mean": {"r²SCAN": 1.39, "PBEsol": 1.38, "RPBE": 1.28}, "r²SCAN's_range": [2.6], "r²SCAN's_standard_error": 0.39, "methods'_agreement_beyond_0.05_eV": {"on_each_member's_sign": {"agree": 6, "disagree": 0}, "on_each_pair's_order": {"agree": 11, "disagree": 1, "too_close_to_tell": 3}}}, "top_over_the_element_eV": {"count": 6, "mean": {"r²SCAN": 2.96, "RPBE": 3.0}, "r²SCAN's_range": [2.47, 3.16], "r²SCAN's_standard_error": 0.11, "methods'_agreement_beyond_0.05_eV": {"on_each_member's_sign": {"agree": 6, "disagree": 0}, "on_each_pair's_order": {"agree": 11, "disagree": 0, "too_close_to_tell": 4}}}}, "voids": [{"cell": 1, "took_the_site_of_a_host_atom": "C", "solution_energy_eV": {"PBEsol": 0.67, "RPBE": 0.75}, "end_over_start_eV": {"PBEsol": 0.92, "RPBE": 0.79}, "log10_of_the_hop's_rate_per_s": {"100 °C": {"r²SCAN": -21.9, "PBEsol": -23.4, "RPBE": -20.7, "spread": 2.7}, "400 °C": {"r²SCAN": -6.1, "PBEsol": -7.0, "RPBE": -5.4, "spread": 1.6}}, "in_r²SCAN": {"start's_distance_from_the_void_Å": 1.7, "at_the_start": {"neighbours": {"C": {"count": 1, "shortest_Å": 2.15, "mean_Å": 2.15}, "Mo": {"count": 9, "shortest_Å": 2.46, "mean_Å": 2.71}}, "charge_e": -0.17, "volume_Å³": 12.7, "moment_μB": 0.0, "atoms_near": "C -0.53 -0.40 2.04; Mo 0.70 0.26 -2.34; Mo 1.09 -1.83 1.33; Mo -2.39 0.11 -1.20; Mo -0.78 2.47 -0.77; Mo -2.04 -1.53 1.07; Mo 2.76 0.51 -0.13; Mo -1.87 1.22 1.72; Mo -0.53 -2.60 -0.99; Mo 0.95 1.06 2.46; C -0.28 2.55 1.29; Mo 2.03 -2.19 -1.55; C 0.09 2.22 -2.61; C -3.42 0.05 0.67"}, "host_atoms_displaced_over_1_Å_at_the_start": {"C": 2}, "rise_in_the_cell's_pressure_on_insertion_GPa": 3.13, "estimated_change_at_a_relaxed_volume_eV": {"solution_energy": -0.15, "barrier": -0.13}, "at_the_top": {"neighbours": {"C": {"count": 2, "shortest_Å": 1.93, "mean_Å": 2.11}, "Mo": {"count": 7, "shortest_Å": 2.38, "mean_Å": 2.7}}, "charge_e": 0.19, "volume_Å³": 11.8, "moment_μB": 0.0}, "moving_most_across_the_top": "the guest", "at_the_end": {"neighbours": {"Mo": {"count": 9, "shortest_Å": 2.43, "mean_Å": 2.67}}, "charge_e": -0.18, "volume_Å³": 12.2, "moment_μB": 0.0}, "jump_Å": 4.64, "neighbours_left_behind": 8, "other_atoms_that_moved_over_1_Å": [], "band": [[0.0, 0.0], [0.1, 0.23], [0.3, 0.69], [0.5, 1.37], [0.9, 1.96], [1.6, 2.25], [2.6, 2.75], [3.6, 1.6], [4.1, 1.42], [4.4, 1.19], [4.6, 0.91]], "other_bands'_tops_eV": ["3.28", "3.58", "3.58 (unfinished)", "3.58 (unfinished)"], "moved_with_spin": false, "rise_in_the_cell's_pressure_from_start_to_top_GPa": 1.19}}, {"cell": 1, "solution_energy_eV": {"PBEsol": 0.61, "RPBE": 0.73}, "barrier_eV": {"r²SCAN": 2.6, "PBEsol": 2.62, "RPBE": 2.46}, "top_over_the_element_eV": {"r²SCAN": 3.16, "PBEsol": 3.24, "RPBE": 3.19}, "end_over_start_eV": {"r²SCAN": 2.2, "PBEsol": 2.31, "RPBE": 2.12}, "log10_of_the_hop's_rate_per_s": {"100 °C": {"r²SCAN": -22.2, "PBEsol": -22.6, "RPBE": -20.4, "spread": 2.2}, "400 °C": {"r²SCAN": -6.3, "PBEsol": -6.5, "RPBE": -5.3, "spread": 1.2}}, "in_r²SCAN": {"start's_distance_from_the_void_Å": 0.5, "at_the_start": {"neighbours": {"C": {"count": 1, "shortest_Å": 2.03, "mean_Å": 2.03}, "Mo": {"count": 9, "shortest_Å": 2.58, "mean_Å": 2.71}}, "charge_e": -0.02, "volume_Å³": 12.0, "moment_μB": 0.0}, "host_atoms_displaced_over_1_Å_at_the_start": {"C": 1}, "rise_in_the_cell's_pressure_on_insertion_GPa": 2.68, "estimated_change_at_a_relaxed_volume_eV": {"solution_energy": -0.11, "barrier": -0.07}, "at_the_top": {"neighbours": {"C": {"count": 1, "shortest_Å": 2.43, "mean_Å": 2.43}, "Mo": {"count": 8, "shortest_Å": 2.46, "mean_Å": 2.72}}, "charge_e": -0.22, "volume_Å³": 13.4, "moment_μB": 0.0}, "moving_most_across_the_top": "C, 2.4 Å from the guest", "at_the_end": {"neighbours": {"C": {"count": 1, "shortest_Å": 2.42, "mean_Å": 2.42}, "Mo": {"count": 9, "shortest_Å": 2.46, "mean_Å": 2.73}}, "charge_e": -0.14, "volume_Å³": 12.8, "moment_μB": 0.0}, "jump_Å": 2.55, "neighbours_left_behind": 4, "other_atoms_that_moved_over_1_Å": ["C 1.9", "Mo 1.5"], "band": [[0.0, 0.0], [0.0, 0.01], [0.3, 0.95], [0.3, 1.11], [0.5, 1.8], [0.4, 1.28], [0.3, 0.06], [0.6, 0.35], [1.7, 1.66], [2.1, 2.58], [2.5, 2.23]], "other_bands'_tops_eV": ["3.07", "3.64", "3.19 (unfinished)", "3.35 (unfinished)", "4.42 (unfinished)"], "moved_with_spin": false, "rise_in_the_cell's_pressure_from_start_to_top_GPa": 0.78}}, {"cell": 2, "barrier_eV": {"PBEsol": 0.98, "RPBE": 0.74}, "end_over_start_eV": {"PBEsol": -0.71, "RPBE": -0.81}, "log10_of_the_hop's_rate_per_s": {"100 °C": {"r²SCAN": 1.0, "PBEsol": -0.4, "RPBE": 2.9, "spread": 3.3}, "400 °C": {"r²SCAN": 6.5, "PBEsol": 5.8, "RPBE": 7.6, "spread": 1.8}}, "in_r²SCAN": {"start's_distance_from_the_void_Å": 0.5, "at_the_start": {"neighbours": {"C": {"count": 2, "shortest_Å": 2.08, "mean_Å": 2.1}, "Mo": {"count": 8, "shortest_Å": 2.42, "mean_Å": 2.52}}, "charge_e": -0.02, "volume_Å³": 10.2, "moment_μB": 0.0, "atoms_near": "C 1.15 0.80 -1.54; C -1.04 -0.96 1.59; Mo 1.64 -1.29 -1.23; Mo -0.33 1.06 2.19; Mo 0.98 -1.50 1.70; Mo -0.66 2.22 -0.88; Mo -0.77 -0.28 -2.34; Mo -2.52 0.08 0.42; Mo 2.44 0.96 0.41; Mo -0.96 -2.49 -0.32; C 1.69 0.46 2.31; C -1.68 2.27 0.95; C -2.45 -1.08 -1.40; C -1.91 1.56 -2.53"}, "host_atoms_displaced_over_1_Å_at_the_start": {}, "rise_in_the_cell's_pressure_on_insertion_GPa": 1.97, "estimated_change_at_a_relaxed_volume_eV": {"solution_energy": -0.05, "barrier": -0.05}, "at_the_top": {"neighbours": {"C": {"count": 2, "shortest_Å": 2.18, "mean_Å": 2.19}, "Mo": {"count": 9, "shortest_Å": 2.33, "mean_Å": 2.73}}, "charge_e": 0.1, "volume_Å³": 11.2, "moment_μB": 0.0, "atoms_near": "C 0.55 -1.00 1.86; C -0.20 -0.62 -2.10; Mo 2.20 -0.76 0.11; Mo -1.98 0.67 -1.27; Mo -1.59 -0.51 1.86; Mo 0.74 1.18 -2.16; Mo -0.89 2.22 0.99; Mo 0.96 0.89 2.62; Mo -0.03 -2.81 1.02; C -2.85 0.69 0.62; Mo 0.52 -2.63 -1.50; Mo 2.08 2.37 0.04; C -1.24 1.33 2.85; C -2.06 -2.52 1.25; C -1.14 2.11 -2.63"}, "moving_most_across_the_top": "the guest", "at_the_end": {"neighbours": {"C": {"count": 1, "shortest_Å": 2.13, "mean_Å": 2.13}, "Mo": {"count": 9, "shortest_Å": 2.47, "mean_Å": 2.73}}, "charge_e": -0.1, "volume_Å³": 12.5, "moment_μB": 0.0}, "jump_Å": 4.05, "neighbours_left_behind": 8, "other_atoms_that_moved_over_1_Å": ["Mo 1.2"], "band": [[0.0, 0.0], [0.3, 0.22], [0.7, 0.46], [1.4, 0.83], [1.9, 1.0], [2.5, 0.71], [3.0, 0.46], [3.6, 0.08], [4.0, -0.36], [4.0, -0.59]], "other_bands'_tops_eV": ["1.00", "1.68 (unfinished)", "1.71 (unfinished)"], "moved_with_spin": false, "rise_in_the_cell's_pressure_from_start_to_top_GPa": 0.77}}, {"cell": 2, "solution_energy_eV": {"PBEsol": 2.61, "RPBE": 2.65}, "barrier_eV": {"PBEsol": 0.36, "RPBE": 0.36}, "top_over_the_element_eV": {"PBEsol": 2.97, "RPBE": 3.01}, "end_over_start_eV": {"PBEsol": -0.35, "RPBE": -0.32}, "log10_of_the_hop's_rate_per_s": {"100 °C": {"r²SCAN": 8.4, "PBEsol": 8.0, "RPBE": 8.1, "spread": 0.4}, "400 °C": {"r²SCAN": 10.7, "PBEsol": 10.5, "RPBE": 10.5, "spread": 0.2}}, "in_r²SCAN": {"start's_distance_from_the_void_Å": 0.6, "at_the_start": {"neighbours": {"C": {"count": 2, "shortest_Å": 1.94, "mean_Å": 2.05}, "Mo": {"count": 7, "shortest_Å": 2.37, "mean_Å": 2.54}}, "charge_e": 0.05, "volume_Å³": 10.7, "moment_μB": 0.0, "atoms_near": "C -0.30 0.03 1.92; C 0.56 -1.85 -0.93; Mo -0.02 -0.48 -2.32; Mo 1.05 1.97 1.12; Mo -1.92 -1.65 0.02; Mo -0.59 2.10 -1.33; Mo -1.81 1.34 1.29; Mo 1.29 -1.35 1.81; Mo 2.44 -0.71 -0.57; C 1.01 1.39 -2.31; C -0.90 3.11 0.66; Mo -3.31 0.55 -0.73; Mo -1.63 -1.40 2.84"}, "host_atoms_displaced_over_1_Å_at_the_start": {}, "rise_in_the_cell's_pressure_on_insertion_GPa": 3.53, "estimated_change_at_a_relaxed_volume_eV": {"solution_energy": -0.18, "barrier": 0.02}, "at_the_top": {"neighbours": {"C": {"count": 1, "shortest_Å": 2.1, "mean_Å": 2.1}, "Mo": {"count": 6, "shortest_Å": 2.36, "mean_Å": 2.47}}, "charge_e": -0.04, "volume_Å³": 11.5, "moment_μB": 0.0}, "moving_most_across_the_top": "the guest", "at_the_end": {"neighbours": {"Mo": {"count": 7, "shortest_Å": 2.51, "mean_Å": 2.6}}, "charge_e": -0.17, "volume_Å³": 13.0, "moment_μB": 0.0}, "jump_Å": 2.31, "neighbours_left_behind": 5, "other_atoms_that_moved_over_1_Å": ["Mo 1.2", "Mo 1.2", "C 1.1"], "band": [[0.0, 0.0], [0.1, 0.24], [0.2, 0.43], [0.6, 0.42], [1.6, 0.51], [2.1, 0.3], [2.2, 0.03], [2.3, -0.14]], "other_bands'_tops_eV": ["0.60", "0.89", "0.89 (unfinished)", "0.91 (unfinished)"], "moved_with_spin": false, "rise_in_the_cell's_pressure_from_start_to_top_GPa": -0.19}}, {"cell": 3, "solution_energy_eV": {"r²SCAN": 1.49, "PBEsol": 1.24, "RPBE": 1.65}, "barrier_eV": {"r²SCAN": 0.98, "PBEsol": 0.96, "RPBE": 0.87}, "top_over_the_element_eV": {"r²SCAN": 2.47, "PBEsol": 2.21, "RPBE": 2.52}, "end_over_start_eV": {"r²SCAN": 0.41, "PBEsol": 0.63, "RPBE": 0.24}, "log10_of_the_hop's_rate_per_s": {"100 °C": {"r²SCAN": -0.4, "PBEsol": -0.1, "RPBE": 1.2, "spread": 1.6}, "400 °C": {"r²SCAN": 5.8, "PBEsol": 5.9, "RPBE": 6.6, "spread": 0.8}}, "in_r²SCAN": {"start's_distance_from_the_void_Å": 0.2, "at_the_start": {"neighbours": {"C": {"count": 4, "shortest_Å": 2.01, "mean_Å": 2.14}, "Mo": {"count": 9, "shortest_Å": 2.52, "mean_Å": 2.74}}, "charge_e": 0.52, "volume_Å³": 9.3, "moment_μB": 0.0, "atoms_near": "C -1.13 -0.16 1.65; C 1.64 -0.54 -1.28; C 1.18 1.40 1.13; C -1.14 -1.70 -0.91; Mo -0.37 -0.09 -2.49; Mo 1.54 1.84 -0.84; Mo -2.55 -0.51 0.01; Mo 2.28 -0.94 0.85; Mo -0.68 -2.15 1.44; Mo -1.20 1.92 1.44; Mo 0.74 -2.55 -1.12; C -0.12 1.93 -2.21; Mo 0.64 0.44 2.88; Mo -2.17 1.87 -1.34"}, "host_atoms_displaced_over_1_Å_at_the_start": {}, "rise_in_the_cell's_pressure_on_insertion_GPa": 1.44, "estimated_change_at_a_relaxed_volume_eV": {"solution_energy": -0.03, "barrier": -0.03}, "at_the_top": {"neighbours": {"C": {"count": 2, "shortest_Å": 2.08, "mean_Å": 2.25}, "Mo": {"count": 6, "shortest_Å": 2.4, "mean_Å": 2.58}}, "charge_e": -0.01, "volume_Å³": 13.0, "moment_μB": 0.0}, "moving_most_across_the_top": "the guest", "at_the_end": {"neighbours": {"C": {"count": 1, "shortest_Å": 2.11, "mean_Å": 2.11}, "Mo": {"count": 10, "shortest_Å": 2.43, "mean_Å": 2.76}}, "charge_e": -0.09, "volume_Å³": 12.2, "moment_μB": 0.0}, "jump_Å": 3.43, "neighbours_left_behind": 10, "other_atoms_that_moved_over_1_Å": ["C 2.1", "Mo 1.4"], "band": [[0.0, 0.0], [0.4, 0.46], [0.5, 0.5], [1.8, 1.06], [2.6, 0.86], [2.9, 0.8], [3.4, 0.41]], "other_bands'_tops_eV": ["1.06", "1.48", "1.49 (unfinished)", "1.85 (unfinished)", "1.87 (unfinished)"], "moved_with_spin": false, "rise_in_the_cell's_pressure_from_start_to_top_GPa": 0.55}}, {"cell": 3, "solution_energy_eV": {"r²SCAN": 1.99, "PBEsol": 1.97, "RPBE": 2.14}, "barrier_eV": {"r²SCAN": 0.94, "PBEsol": 0.67, "RPBE": 0.74}, "top_over_the_element_eV": {"r²SCAN": 2.94, "PBEsol": 2.64, "RPBE": 2.88}, "end_over_start_eV": {"r²SCAN": -0.76, "PBEsol": -0.93}, "log10_of_the_hop's_rate_per_s": {"100 °C": {"r²SCAN": 0.2, "PBEsol": 3.8, "RPBE": 2.9, "spread": 3.6}, "400 °C": {"r²SCAN": 6.1, "PBEsol": 8.1, "RPBE": 7.6, "spread": 2.0}}, "in_r²SCAN": {"start's_distance_from_the_void_Å": 0.4, "at_the_start": {"neighbours": {"C": {"count": 1, "shortest_Å": 2.25, "mean_Å": 2.25}, "Mo": {"count": 8, "shortest_Å": 2.33, "mean_Å": 2.63}}, "charge_e": -0.11, "volume_Å³": 11.9, "moment_μB": 0.0}, "host_atoms_displaced_over_1_Å_at_the_start": {}, "rise_in_the_cell's_pressure_on_insertion_GPa": 2.49, "estimated_change_at_a_relaxed_volume_eV": {"solution_energy": -0.09, "barrier": 0.01}, "at_the_top": {"neighbours": {"C": {"count": 1, "shortest_Å": 2.08, "mean_Å": 2.08}, "Mo": {"count": 8, "shortest_Å": 2.44, "mean_Å": 2.7}}, "charge_e": -0.14, "volume_Å³": 12.7, "moment_μB": 0.0}, "moving_most_across_the_top": "Mo, 2.5 Å from the guest", "at_the_end": {"neighbours": {"C": {"count": 1, "shortest_Å": 2.33, "mean_Å": 2.33}, "Mo": {"count": 10, "shortest_Å": 2.57, "mean_Å": 2.78}}, "charge_e": -0.18, "volume_Å³": 13.2, "moment_μB": 0.0}, "jump_Å": 2.19, "neighbours_left_behind": 3, "other_atoms_that_moved_over_1_Å": ["Mo 2.3", "Mo 2.1", "Mo 1.3", "C 1.2", "Mo 1.2"], "band": [[0.0, 0.0], [0.3, 0.33], [0.5, 0.42], [0.9, 0.82], [1.3], [1.9, 0.37], [2.1, 0.25], [2.1, 0.02], [2.1, -0.76], [2.2, -0.66]], "band's_warnings": ["neb_end_point"], "other_bands'_tops_eV": ["1.34", "1.25 (unfinished)", "1.26 (unfinished)", "1.29 (unfinished)", "1.54 (unfinished)"], "moved_with_spin": false, "rise_in_the_cell's_pressure_from_start_to_top_GPa": -0.13}}], "run_times": ["a search for paths on the learned potential PET-MAD-S 1.6 (109 atoms): 4,029 s on 16 vCPUs (Intel Xeon).", "r²SCAN relaxations and elastic bands in our DFT code, for a guest in a void, 13 runs (109 atoms): 29 to 87 s each on one H100.", "searches for saddles and their ends with a learned potential, and not DFT, 6 runs (109 atoms): 80 to 265 s each on one shared H100.", "a search for paths on the learned potential PET-MAD-S 1.6 (109 atoms): 2,484 s on 4 vCPUs (AMD EPYC).", "searches for lower electronic states, and single points in r²SCAN, PBEsol and RPBE, in our DFT code, 8 runs (108 to 109 atoms): 29 to 79 s each on one H100.", "r²SCAN relaxation of an element's crystal in our DFT code (2 atoms): 9 s on 8 vCPUs (AMD EPYC).", "PBEsol relaxation of an element's crystal in our DFT code (2 atoms): 6 s on 8 vCPUs (AMD EPYC).", "RPBE relaxation of an element's crystal in our DFT code (2 atoms): 7 s on 8 vCPUs (AMD EPYC).", "searches for lower electronic states, and single points in r²SCAN, PBEsol and RPBE, in our DFT code (108 atoms): 27 s on one H200."]}